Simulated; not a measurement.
{"material": "amorphous Hf₀.₈Ge₀.₂O₂ on Si₃Ge", "family": "amorphous insulators on silicon, germanium and other cubic channels", "design": {"channel": "Si3Ge", "host": "Hf", "guest": "Ge", "share": 0.2, "nitrogen": 0}, "what": "one cell of amorphous Hf₀.₈Ge₀.₂O₂", "formula": "Hf28Ge7O70", "method": "Quenched from the melt with the learned potential PET-MAD, which also gave the vibrations, and relaxed with its cell in r²SCAN (our DFT code). The gap with vibrations is from one snapshot, so its difference from the gap at rest is noisy. A gap is at Γ. It passes over one filled level for every 20 anions, and up to as many empty ones that are spread over fewer than ten atoms. The optical permittivity is from r²SCAN in VASP.", "check_against_measurements": {"summary": "This method failed its check, against internal photoemission from one group on 12 channels and photoemission from seven groups on silicon. Between channels, a change in the insulator's conduction edge over the channel's valence edge was 0.68 eV off (root mean square), where 0.5 was allowed and predicting no change gives 0.70. A change of insulator was 0.69 eV off for electrons, against 0.64, and 0.87 for holes, against 0.92. Without silica, both were about twice as far off as predicting no change. Against internal photoemission, the conduction edges of insulators other than silica lay 0.5 eV too low on silicon, on average, and 0.5 eV too high on germanium. Barriers for holes were 0.7 eV too high on average, and Al₂O₃'s and HfO₂'s on silicon 0.9 to 2.3 eV too high. Nine of the alloy channels weren't compared, SiGe among them. The channel's gap, which the barrier for electrons subtracts, is unchecked, as are the density, the permittivity and the bonds.", "properties": {}}, "caveats": ["By our own rule, a cell is partly crystallised if its cations' strongest Bragg peak is over half a perfect crystal's. Glassy ones have 0.15 to 0.4 of it, and some lie between.", "The hybrid's gaps of these glasses can miss those of real films by about 2 eV either way. Silica's is 9.9 eV against a measured 8.9 (Afanas'ev and Stesmans, 2000)."], "quench_ps": 13.8, "partly_crystallised": false, "density_g_cm3": 7.823, "optical_permittivity_zz": 3.825, "gap_ev": {"r2scan": 4.349, "hse06": 5.474, "dielectric_dependent_pbe0": 6.341, "dielectric_dependent_pbe0_with_vibrations": 6.066}, "cations": {"Ge": {"anions_around": 4.429, "median_bond_angstrom": 1.798}, "Hf": {"anions_around": 6.429, "median_bond_angstrom": 2.111}}, "largest_force_left_ev_angstrom": 0.044, "structure_from_learned_potential": {"lattice_angstrom": [[11.257, 0.0, 0.0], [0.0, 11.257, 0.0], [0.0, 0.0, 11.257]], "sites_fractional": [["O", 0.1511, 0.6136, 0.2264], ["O", 0.9044, 0.826, 0.5838], ["O", 0.918, 0.4681, 0.3315], ["O", 0.1891, 0.8449, 0.9756], ["O", 0.0051, 0.0633, 0.6046], ["O", 0.2393, 0.2073, 0.691], ["Hf", 0.6654, 0.5642, 0.8155], ["Hf", 0.6258, 0.0916, 0.3625], ["Hf", 0.5439, 0.6006, 0.1281], ["Hf", 0.0651, 0.2731, 0.0314], ["Hf", 0.1978, 0.7463, 0.3601], ["Ge", 0.8054, 0.5707, 0.289], ["Hf", 0.8558, 0.1526, 0.5422], ["O", 0.2463, 0.4534, 0.7517], ["O", 0.9304, 0.2619, 0.4215], ["O", 0.4972, 0.541, 0.8094], ["Hf", 0.4064, 0.8689, 0.5153], ["O", 0.2222, 0.8992, 0.4689], ["O", 0.6663, 0.9752, 0.2374], ["Hf", 0.8685, 0.2946, 0.2576], ["O", 0.3063, 0.3635, 0.3867], ["O", 0.0575, 0.4431, 0.9402], ["Hf", 0.2863, 0.1989, 0.3102], ["Ge", 0.4843, 0.9797, 0.9926], ["O", 0.8541, 0.6956, 0.9132], ["O", 0.4913, 0.9681, 0.3878], ["O", 0.1894, 0.0656, 0.2641], ["O", 0.8109, 0.1218, 0.72], ["O", 0.5543, 0.9133, 0.6096], ["O", 0.4351, 0.5048, 0.2545], ["Hf", 0.8632, 0.9763, 0.2094], ["Hf", 0.9395, 0.4404, 0.522], ["O", 0.5935, 0.9433, 0.8612], ["Hf", 0.229, 0.6858, 0.0708], ["O", 0.0477, 0.8256, 0.7965], ["O", 0.8577, 0.9323, 0.8793], ["O", 0.8514, 0.6162, 0.151], ["O", 0.3912, 0.7623, 0.3606], ["Hf", 0.5034, 0.858, 0.2313], ["O", 0.8085, 0.463, 0.8791], ["O", 0.9521, 0.5647, 0.6513], ["O", 0.6841, 0.2561, 0.9124], ["O", 0.4052, 0.7069, 0.1153], ["Hf", 0.8097, 0.296, 0.8034], ["O", 0.8179, 0.8535, 0.0871], ["O", 0.5276, 0.3632, 0.084], ["O", 0.2621, 0.5827, 0.4087], ["Ge", 0.9115, 0.7832, 0.4356], ["O", 0.6667, 0.4015, 0.7028], ["O", 0.165, 0.1188, 0.0058], ["Ge", 0.5445, 0.2499, 0.9734], ["O", 0.7972, 0.6876, 0.392], ["O", 0.0514, 0.6635, 0.0198], ["Hf", 0.9836, 0.8206, 0.9723], ["O", 0.8862, 0.3156, 0.638], ["O", 0.3865, 0.9616, 0.1281], ["O", 0.2131, 0.7249, 0.6715], ["O", 0.256, 0.6267, 0.8889], ["O", 0.9529, 0.8806, 0.3256], ["O", 0.383, 0.4822, 0.5876], ["Hf", 0.2598, 0.3489, 0.5764], ["O", 0.4353, 0.2382, 0.8661], ["O", 0.469, 0.1957, 0.2987], ["O", 0.0487, 0.7013, 0.4603], ["O", 0.0156, 0.9467, 0.0981], ["O", 0.111, 0.4059, 0.5301], ["Hf", 0.2416, 0.8607, 0.8018], ["Hf", 0.9158, 0.5439, 0.0063], ["Hf", 0.5519, 0.354, 0.2646], ["Hf", 0.7164, 0.817, 0.9482], ["O", 0.2523, 0.1712, 0.4803], ["O", 0.358, 0.9969, 0.8973], ["Ge", 0.547, 0.8467, 0.7456], ["Hf", 0.3563, 0.6042, 0.7249], ["O", 0.5433, 0.1132, 0.0477], ["Hf", 0.2769, 0.1603, 0.8591], ["O", 0.1766, 0.307, 0.1965], ["Hf", 0.2467, 0.4693, 0.2465], ["O", 0.6736, 0.2191, 0.5178], ["O", 0.7945, 0.0506, 0.4087], ["O", 0.2219, 0.3113, 0.9413], ["Ge", 0.2124, 0.4687, 0.9079], ["O", 0.2042, 0.8199, 0.2026], ["O", 0.9256, 0.373, 0.1042], ["Hf", 0.186, 0.049, 0.589], ["O", 0.5715, 0.861, 0.0559], ["O", 0.761, 0.4694, 0.4898], ["O", 0.6419, 0.6346, 0.9824], ["O", 0.6013, 0.7103, 0.2455], ["O", 0.6627, 0.7397, 0.7688], ["O", 0.3217, 0.955, 0.6578], ["Hf", 0.0311, 0.7152, 0.6515], ["O", 0.4123, 0.7799, 0.795], ["O", 0.1481, 0.0257, 0.7819], ["O", 0.6782, 0.4874, 0.2397], ["Hf", 0.1962, 0.9781, 0.1162], ["Hf", 0.9554, 0.0456, 0.7896], ["Ge", 0.6572, 0.3741, 0.5482], ["O", 0.2676, 0.5002, 0.0656], ["O", 0.9214, 0.1466, 0.1803], ["O", 0.543, 0.4152, 0.4438], ["O", 0.4466, 0.6966, 0.5731], ["O", 0.6964, 0.2443, 0.2715], ["O", 0.9586, 0.2041, 0.8859], ["Hf", 0.4315, 0.5729, 0.4417]]}, "structure_after_r2scan": {"lattice_angstrom": [[11.032, 0.115, -0.02], [0.115, 11.337, -0.459], [-0.02, -0.459, 11.265]], "sites_fractional": [["O", 0.1535, 0.6222, 0.2136], ["O", 0.9066, 0.8562, 0.5889], ["O", 0.8626, 0.4881, 0.3612], ["O", 0.1937, 0.8366, 0.9678], ["O", 0.0161, 0.0755, 0.5901], ["O", 0.2547, 0.207, 0.6936], ["Hf", 0.6871, 0.553, 0.7953], ["Hf", 0.6221, 0.0872, 0.3526], ["Hf", 0.5437, 0.5586, 0.1114], ["Hf", 0.0584, 0.2736, 0.0301], ["Hf", 0.1939, 0.7557, 0.3505], ["Ge", 0.7698, 0.5983, 0.2843], ["Hf", 0.8614, 0.1606, 0.5323], ["O", 0.2434, 0.4448, 0.7554], ["O", 0.907, 0.2803, 0.4143], ["O", 0.5131, 0.5474, 0.7686], ["Hf", 0.418, 0.8653, 0.5115], ["O", 0.2307, 0.9063, 0.4664], ["O", 0.6703, 0.9651, 0.2285], ["Hf", 0.8398, 0.3164, 0.2513], ["O", 0.3322, 0.3736, 0.3668], ["O", 0.0631, 0.4437, 0.9566], ["Hf", 0.2735, 0.2063, 0.31], ["Ge", 0.4902, 0.9739, 0.0001], ["O", 0.8486, 0.6919, 0.9101], ["O", 0.5039, 0.9544, 0.3868], ["O", 0.1881, 0.0676, 0.2578], ["O", 0.8113, 0.1151, 0.7037], ["O", 0.568, 0.8944, 0.6112], ["O", 0.4369, 0.5128, 0.259], ["Hf", 0.8726, 0.986, 0.2116], ["Hf", 0.9182, 0.447, 0.5322], ["O", 0.5885, 0.9485, 0.8611], ["Hf", 0.2378, 0.6877, 0.0685], ["O", 0.0428, 0.8461, 0.7927], ["O", 0.8541, 0.9404, 0.8789], ["O", 0.8596, 0.6179, 0.1629], ["O", 0.3952, 0.752, 0.3562], ["Hf", 0.5159, 0.8351, 0.2232], ["O", 0.8322, 0.4528, 0.8608], ["O", 0.9533, 0.5839, 0.6536], ["O", 0.7018, 0.2554, 0.9442], ["O", 0.4218, 0.6969, 0.1126], ["Hf", 0.8049, 0.281, 0.807], ["O", 0.8313, 0.8563, 0.0824], ["O", 0.5118, 0.3568, 0.0946], ["O", 0.2463, 0.5887, 0.4024], ["Ge", 0.9068, 0.8065, 0.436], ["O", 0.6455, 0.3534, 0.7292], ["O", 0.1703, 0.1227, 0.0103], ["Ge", 0.5545, 0.2392, 0.9854], ["O", 0.783, 0.7177, 0.4001], ["O", 0.0519, 0.6678, 0.0145], ["Hf", 0.9891, 0.8236, 0.9709], ["O", 0.8832, 0.3161, 0.6407], ["O", 0.4004, 0.9518, 0.1352], ["O", 0.2106, 0.7258, 0.6769], ["O", 0.2672, 0.6143, 0.8927], ["O", 0.9655, 0.8834, 0.3229], ["O", 0.3609, 0.4826, 0.5801], ["Hf", 0.2446, 0.3515, 0.5904], ["O", 0.4485, 0.2213, 0.8724], ["O", 0.4572, 0.1823, 0.3021], ["O", 0.0447, 0.718, 0.457], ["O", 0.0263, 0.9524, 0.098], ["O", 0.0967, 0.4086, 0.531], ["Hf", 0.2437, 0.871, 0.7973], ["Hf", 0.9121, 0.5485, 0.0071], ["Hf", 0.5283, 0.3471, 0.2812], ["Hf", 0.7269, 0.8319, 0.9378], ["O", 0.2394, 0.1876, 0.4783], ["O", 0.3512, 0.9943, 0.9166], ["Ge", 0.5482, 0.8386, 0.7456], ["Hf", 0.3547, 0.6035, 0.727], ["O", 0.5492, 0.1089, 0.0585], ["Hf", 0.2841, 0.157, 0.8602], ["O", 0.1677, 0.3153, 0.1968], ["Hf", 0.2463, 0.4747, 0.2392], ["O", 0.671, 0.22, 0.5128], ["O", 0.8014, 0.0526, 0.3937], ["O", 0.2234, 0.3073, 0.9407], ["Ge", 0.218, 0.4618, 0.9134], ["O", 0.2146, 0.8273, 0.1973], ["O", 0.9177, 0.3783, 0.1046], ["Hf", 0.1966, 0.0576, 0.5857], ["O", 0.578, 0.8469, 0.0442], ["O", 0.7368, 0.4966, 0.5945], ["O", 0.6456, 0.5686, 0.9718], ["O", 0.6251, 0.6832, 0.2286], ["O", 0.6652, 0.7358, 0.7774], ["O", 0.3331, 0.9574, 0.6602], ["Hf", 0.0304, 0.7288, 0.6421], ["O", 0.4115, 0.7807, 0.7985], ["O", 0.1506, 0.0321, 0.7731], ["O", 0.6767, 0.4673, 0.2298], ["Hf", 0.211, 0.9804, 0.1046], ["Hf", 0.9542, 0.0317, 0.7714], ["Ge", 0.6456, 0.3689, 0.5741], ["O", 0.2887, 0.4989, 0.064], ["O", 0.9062, 0.1574, 0.1822], ["O", 0.5549, 0.4228, 0.4546], ["O", 0.4365, 0.6971, 0.5737], ["O", 0.6773, 0.2393, 0.2698], ["O", 0.962, 0.1927, 0.8793], ["Hf", 0.418, 0.5694, 0.443]]}, "run_times": ["r²SCAN and HSE06 on the channel's crystal in our DFT code (8 atoms): 120 s on 16 vCPUs (Intel Xeon).", "melt, quench and vibrations of the glass with PET-MAD, 6 runs (105 atoms): 1,122 to 1,193 s each on 4 vCPUs (Intel Xeon).", "r²SCAN relaxation of the glass in our DFT code, 6 runs (105 atoms): 299 to 1,637 s each on 16 vCPUs (Intel Xeon).", "levels of the glass in our DFT code, once with HSE06 and twice with dielectric-dependent PBE0, 6 runs (105 atoms): 559 to 3,301 s each on 16 vCPUs (Intel Xeon).", "melt and quench of the insulator on the channel with PET-MAD, 10 runs (224 atoms): 537 to 1,112 s each on 16 vCPUs (AMD EPYC, Intel Xeon).", "r²SCAN relaxation of the stack in our DFT code, 10 runs (224 atoms): 245 to 516 s each on 16 vCPUs (AMD EPYC, Intel Xeon)."]}